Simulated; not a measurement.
{"formula": "Mg2InSbN4", "space_group": "Pmn2_1", "property": "surface energy and band edges", "of": {"face": "(0 1 0)", "termination": "Mg2N2, with InSbN at 0.96 Å beneath it as cut"}, "method": {"name": "r²SCAN on a slab, with HSE06 for the band edges that are marked so", "program": "dft", "known_error": "In our tests on ten faces, ionisation energies were on average 0.4 eV off in HSE06 and 0.8 in r²SCAN, and up to 1.1 and 1.7 too low (MgO), and seven faces' affinities 0.3 and 0.4 eV off on average, and up to 0.9 and 1.2; the surface energy is untested."}, "notes": ["The band edges are the crystal's own, and leave out the face's states in the gap.", "The cut breaks 10.7 Mg–N (2.09 Å) bonds per nm², for the two new faces together.", "The slab is bare and stoichiometric. A learned potential (PET-OMat) chose its cut and starting positions, from which r²SCAN relaxed it, with its middle held. A reconstruction may have been missed.", "The values leave out spin–orbit coupling.", "The remaining notes are on the crystal's structure and ground state.", "The gap in r²SCAN is typically 20 to 30% too narrow, by our tests."], "structure": {"cell": {"a": 6.831, "b": 5.943, "c": 5.486}, "sites": [["Mg", "4b", 0.2492, 0.167, 0], ["In", "2a", 0, 0.3351, 0.4989], ["Sb", "2a", 0, 0.6701, 0.9952], ["N", "2a", 0, 0.349, 0.1022], ["N", "2a", 0, 0.6779, 0.632], ["N", "4b", 0.2355, 0.8337, 0.1177]], "relaxed_in": "r²SCAN", "starting_structure": "a calculated one from the Alexandria database", "slab": {"atoms": 48, "thickness_A": 17.8, "surface_cell": {"a": 5.49, "b": 6.83, "gamma": 90.0}}}, "values": {"surface_energy_J_per_m2": 1.22, "ionisation_energy_eV": 5.28, "electron_affinity_eV": 3.74, "ionisation_energy_hse06_eV": 5.74, "electron_affinity_hse06_eV": 3.5, "gap_at_face_eV": 1.37, "filled_surface_states_above_valence_top_eV": 0.16, "tensile_surface_stress_averaged_over_directions_N_per_m": -0.5, "outer_atoms_move_out_from_slab_middle_A": {"Mg": -0.22, "N": -0.04}}, "ground_state": {"method": "r²SCAN", "program": "dft", "energy_above_hull_meV_per_atom": 7, "magnetic_order": "none"}, "run_times": {"this_property": ["The learned potential PET-OMat, first guess at the structure, which DFT may not use (16 atoms): 6 s on 4 vCPUs (AMD EPYC).", "The learned potential PET-OMat, screening and relaxations of candidate slabs, 4 runs (at most 128 atoms): from 92 s (1 face) to 7.0 min (13 faces) on 16 vCPUs, summing to 12 min.", "r²SCAN relaxation in a fixed cell, 4 runs (cell with vacuum): from 18 s (32 atoms, 9 k-points, 4 steps) to 42 s (80 atoms, 6 k-points, 4 steps) on 16 vCPUs, summing to 2.0 min.", "r²SCAN single point, 8 runs: from 13 s (16 atoms, 72 k-points) to 50 s (48 atoms, 12 k-points, cell with vacuum) on 4 vCPUs (AMD EPYC), summing to 3.1 min.", "r²SCAN single point, 8 runs: from 22 s (48 atoms, 12 k-points, cell with vacuum) to 2.5 min (48 atoms, 100 k-points, cell with vacuum) on 16 vCPUs (AMD EPYC), summing to 7.4 min.", "r²SCAN single point with band energies, 2 runs (12 k-points, cell with vacuum): 44 s (48 atoms, bands at 22 k-points) and 89 s (80 atoms, bands at 18 k-points) on 16 vCPUs (AMD EPYC).", "r²SCAN single point with band energies, 2 runs (16 atoms, bands at 1 k-point): 13 s (36 k-points) and 15 s (54 k-points) on 4 vCPUs (AMD EPYC).", "HSE06 single point (16 atoms, 54 k-points): 24 s on 16 vCPUs (AMD EPYC).", "HSE06 single point, 2 runs (6 k-points, cell with vacuum): 3.1 min (32 atoms) and 18 min (48 atoms) on 16 vCPUs (AMD EPYC).", "Together these used 12 vCPU-hours.", "These runs were for 4 cuts of its faces together."]}}